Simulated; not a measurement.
{"formula": "SrFe2(P2O7)2", "space_group": "P-1", "property": "lattice thermal conductivity", "of": {"temperature_K": 600}, "method": {"name": "the phonons' Boltzmann equation with three-phonon, four-phonon and isotope scattering but none by spins, and wave-like tunnelling between branches, on forces from r²SCAN+U", "program": "The DFT code, phono3py 4.13 and FourPhonon 1.3, with our own scripts for the force constants", "known_error": "In our test of r²SCAN near 300 K on 7 crystals with such strongly damped phonons, it was typically a factor of 1.4 from the measured value, and mostly too low. None of those was a metal or a magnet, or held hydrogen."}, "notes": ["The conductivity is a mean over directions, for the perfect lattice as it is at 0 K, whether or not that survives to this temperature.", "The force constants were fitted to the forces in 142 randomly displaced supercells, with Born charges found by perturbation theory with PBEsol+U, on the crystal as relaxed in that, with a U of 3.5 eV on Fe.", "The forces are those of the ferrimagnetic state that was calculated, at 0 K. Heat that the spins carry is left out, and so is their scattering of phonons. That scattering would lower the lattice's part, above all where the spins are disordered. In our test at 300 K, MnF₂, MnO and MnTe, and NiO and Fe₂O₃ with a U, came out at 0.7 to 1.4 times their measured conductivities, but Cr₂O₃ at 3.4 times.", "The strongest bonds set the cubic forces' share, which says little of a loosely held atom.", "The carriers' medians are weighted by the heat that each mode carries, and that of the free path needn't be the product of the other two. These medians follow whichever modes still carry the heat, so more scattering can raise them.", "Branches are counted from the lowest at each wavevector.", "The phonons' mesh has 315 wavevectors, and a listed mode's share of the heat is that of all its equivalent wavevectors together. The modes nearest Γ also stand for the longer waves that the mesh misses, so their shares, and those of the lowest frequencies, depend on the mesh. The four-phonon rates are sampled at random, so the lifetime and share of a mode that is scattered mostly that way can be far off.", "Tunnelling between branches is in the conductivity, and is left out of the shares of the heat and of the medians.", "The grains' walls are taken to scatter every phonon. The values by axis within one grain have the bulk crystal's tunnelling.", "The heat capacity and the diffusivity too are the vibrations' alone.", "Wavevectors q are in the reciprocal axes of the conventional cell.", "The remaining notes are on the crystal's structure and ground state.", "In our tests on oxides, the gap in r²SCAN with a U missed measured ones by 0.5 eV on average, and was about as often too wide as too narrow.", "r²SCAN+U can choose the wrong magnetic order, or give one to a crystal that really has none."], "caution": "Some of these results are doubtful; see the notes after them.", "values": {"conductivity_W_per_m_K": 1.6, "conductivity_by_axis_W_per_m_K": {"a": 1.7, "b": 1.9, "c": 1.4}, "principal_conductivities_W_per_m_K": [1.3, 1.8, 1.9], "isotopically_pure_conductivity_W_per_m_K": 1.6, "conductivity_in_100_nm_grains_W_per_m_K": 1.5, "conductivity_by_axis_within_one_100_nm_grain_W_per_m_K": {"a": 1.6, "b": 1.7, "c": 1.3}, "frequency_below_which_heat_is_carried_in_100_nm_grains_cm-1": {"50%": 95, "90%": 405}, "percent_of_heat_by_the_lowest_three_branches_in_100_nm_grains": 43, "lattice_thermal_diffusivity_mm2_per_s": 0.56, "isochoric_heat_capacity_MJ_per_m3_K": 2.9, "heat_carriers": {"median_free_path_nm": 2.8, "median_speed_km_per_s": 2.8, "median_lifetime_ps": 1.1, "percent_of_heat_capacity_that_carries_half_the_heat": 1.5}, "frequency_below_which_heat_is_carried_cm-1": {"50%": 85, "90%": 378}, "percent_of_heat_by_frequency_cm-1": {"0 to 100": 58, "100 to 200": 23, "200 to 300": 6, "300 to 400": 4, "400 to 500": 2, "500 to 600": 3, "600 to 700": 1, "over 700": 4}, "percent_of_heat_by_branch": {"1": 17, "2": 16, "3": 16, "4": 7, "5": 6, "6": 3, "7 to 63": 35}, "modes_that_carry_the_most_heat": [{"branch": 1, "at": "q = (1/9, 1/7, 0)", "equivalent_wavevectors": 2, "frequency_cm-1": 32, "speed_km_per_s": 4.0, "lifetime_ps": 16, "percent_of_heat": 4.8}, {"branch": 3, "at": "q = (0, 1/7, 0)", "equivalent_wavevectors": 2, "frequency_cm-1": 50, "speed_km_per_s": 6.7, "lifetime_ps": 5.2, "percent_of_heat": 3.6}, {"branch": 3, "at": "q = (1/9, 0, 0)", "equivalent_wavevectors": 2, "frequency_cm-1": 47, "speed_km_per_s": 5.0, "lifetime_ps": 5.0, "percent_of_heat": 2.4}, {"branch": 2, "at": "q = (1/9, 0, 0)", "equivalent_wavevectors": 2, "frequency_cm-1": 30, "speed_km_per_s": 3.9, "lifetime_ps": 7.7, "percent_of_heat": 2.1}, {"branch": 2, "at": "q = (0, 1/7, 0)", "equivalent_wavevectors": 2, "frequency_cm-1": 28, "speed_km_per_s": 4.1, "lifetime_ps": 7.3, "percent_of_heat": 1.9}, {"branch": 3, "at": "q = (0, 0, 1/5)", "equivalent_wavevectors": 2, "frequency_cm-1": 45, "speed_km_per_s": 4.5, "lifetime_ps": 4.2, "percent_of_heat": 1.8}, {"branch": 1, "at": "q = (0, 1/7, 1/5)", "equivalent_wavevectors": 2, "frequency_cm-1": 37, "speed_km_per_s": 4.2, "lifetime_ps": 6.1, "percent_of_heat": 1.8}, {"branch": 1, "at": "q = (0, 0, 1/5)", "equivalent_wavevectors": 2, "frequency_cm-1": 30, "speed_km_per_s": 3.6, "lifetime_ps": 5.8, "percent_of_heat": 1.7}], "heat_capacity_weighted_anharmonic_linewidth_percent_of_frequency": 4.9, "cubic_forces_at_classical_thermal_displacements_percent_of_harmonic": 19, "four_phonon_percent_of_heat_carrying_phonons_scattering": 23, "tunnelling_percent_of_conductivity": 39}, "structure": {"cell": {"a": 4.815, "b": 7.146, "c": 7.849, "alpha": 89.91, "beta": 87.62, "gamma": 72.87}, "sites": [["Sr", "1a", 0, 0, 0], ["Fe", "1b", 0, 0, 0.5], ["Fe", "1e", 0.5, 0.5, 0], ["P", "2i", 0.036, 0.3796, 0.2448], ["P", "2i", 0.3814, 0.2306, 0.7013], ["O", "2i", 0.0896, 0.1936, 0.3449], ["O", "2i", 0.112, 0.6474, 0.9198], ["O", "2i", 0.1793, 0.1005, 0.7078], ["O", "2i", 0.1899, 0.447, 0.6508], ["O", "2i", 0.3125, 0.4336, 0.2084], ["O", "2i", 0.3819, 0.8205, 0.4355], ["O", "2i", 0.4912, 0.2401, 0.8823]], "relaxed_in": "r²SCAN+U (U = 2.5 eV on Fe)", "starting_structure": "a measured one from the Crystallography Open Database"}, "ground_state": {"method": "r²SCAN+U", "program": "dft", "energy_above_hull_meV_per_atom": 0, "magnetic_order": "ferrimagnetic"}, "notes_on_the_results": {"notes": ["The direction of the lowest principal value lies 25° from c.", "The conductivity would be 24% higher without four-phonon scattering, and unchanged in the relaxation-time approximation.", "Our own correction for the longest sound waves, which phono3py's mesh samples poorly, gives 8% of the conductivity.", "Tunnelling isn't calculated again for the mean values without four-phonon scattering, with one isotope of each element and in grains, but is held at 0.63 W/(m K).", "By the fitted force constants, the lowest optical mode at Γ is 54 cm⁻¹, moving the atoms mostly along a, with 81% of its kinetic energy on Sr; and the lowest mode of the waves that double the cell, at q = (0, 1/2, 0), is 46 cm⁻¹, moving the atoms mostly along a, with 89% of its kinetic energy on Sr.", "At 600 K its phonons are strongly damped. Heat then also shifts their frequencies, which is left out, and can change the value by a third or more.", "A separate calculation of its harmonic spectrum, by frozen waves, found no imaginary mode at its own wavevectors.", "The remaining notes are on the crystal's structure and ground state.", "Its opposed Fe moments are equal, as in an antiferromagnet, and it counts as ferrimagnetic only because no symmetry relates their sites."]}, "run_times": {"this_property": ["Drawing of randomly displaced supercells: 4 s on 4 vCPUs (AMD EPYC).", "r²SCAN+U single point, 146 runs (spin-polarised): from 9 s (63 atoms, 4 k-points) to 76 s (105 atoms, 2×2×2 k-mesh) on 16 vCPUs, summing to 61 min.", "PBEsol+U single point (21 atoms, 45 k-points, spin-polarised): 18 s on 4 vCPUs (AMD EPYC).", "PBEsol+U single point (21 atoms, 160 k-points, spin-polarised): 17 s on 16 vCPUs (AMD EPYC).", "PBEsol+U relaxation (21 atoms, 45 k-points, spin-polarised, 7 steps): 16 s on 16 vCPUs (AMD EPYC).", "PBEsol+U single point with band energies, 2 runs (21 atoms, 160 k-points, spin-polarised): 22 s (bands at 52 k-points) and 26 s (bands at 155 k-points) on 16 vCPUs (AMD EPYC).", "PBEsol+U DFPT permittivity and Born charges with their ground state (21 atoms, 60 k-points, 240-point k-mesh for the field's response in a reduced basis, spin-polarised): 6.3 min on 16 vCPUs (AMD EPYC).", "phono3py and FourPhonon, phonon Boltzmann transport with three-phonon scattering and randomly sampled four-phonon processes, after a fit of force constants to given forces (21 atoms, 315 three-phonon q-points): 24 min on 16 vCPUs (Intel Xeon).", "Together these used 25 vCPU-hours."]}}